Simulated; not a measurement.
{"material": "amorphous SiO₂/largely crystalline HfO₂ with an oxide layer of 75% Y and 25% Ti", "family": "dipole layers between amorphous silica and largely crystalline hafnia", "design": {"dopant": "Ti", "codopant": "Y", "share": 75}, "added_cations_1e14_per_cm2": {"Ti": 1.81, "Y": 5.44}, "method": "Learned potentials made this structure. NEP89 quenched the two films, and PET-MAD relaxed them, and then, with every mass set to 25 u, melted the middle of the stack at 5000 K, held it at 3200 K for 4.5 ps, cooled it to 1400 K in 9 ps and then to 100 K, and relaxed it. r²SCAN at 500 eV (PAW, Γ point, dipole correction) then relaxed it for up to 12 steps, towards 0.12 eV/Å. Atoms tagged 0 stayed where the potentials put them, and those tagged 2 moved as one body. The undoped stacks' and crystalline oxides' values were calculated beforehand in the DFT code, with the same PAW files. A threshold shift is the vacuum step of a blank, which is the same stack with a layer of HfO₂, less this stack's.", "check_against_measurements": "This method missed its check: for six elements, differences between mean shifts were 0.32 V off, where 0.25 was allowed and predicting no change gives 0.44. That supports a large change's direction, and not its size. The other quantities are unchecked. Measured with Ti alone, in other stacks: about +0.25 V for 1 nm of its oxide (Maeng et al., Applied Physics Letters 96, 082905, 2010). Measured with Y alone, in other stacks: −0.14 V for 0.1 nm of its oxide, and −0.22 V for 0.7 nm (Zheng et al., IEEE Transactions on Electron Devices, 2022).", "limits": "There is no silicon channel, gate metal or fixed charge, and the layer was put at the interface by hand. The potentials have no explicit long-range electrostatics. PET-MAD's energies favour large dipoles more than r²SCAN's do, so it probably exaggerates differences between layers. The slab's free faces can set its gap. The melt's height is fixed by an assumed volume for each oxide, which the added thickness mostly repeats.", "note": "This is one small glass. Its step scatters from glass to glass by 0.6 to 1.2 V, depending on the layer, so only the mean of many is a prediction. A state's shares are as the DFT code divides it among the atoms, and another division would give other shares.", "zero_of_the_shifts": "The blank only adds HfO₂ to HfO₂, which should shift nothing, yet its vacuum step lies 0.26 ± 0.05 V from that of the stack with no layer, for an unknown cause. So the zero of these shifts is unsure by about that much, and those from the blank were mostly more negative than the measured ones. This layer's mean shift is negative from the blank and positive from the stack with no layer, so the calculation doesn't show which way it moves a threshold.", "threshold_shift_of_all_cells_V": {"mean": -0.217, "standard_error": 0.07, "cells": 128, "mean_from_the_stack_with_no_layer": 0.047}, "r2SCAN": {"vacuum_step_hafnia_less_silica_eV": -0.151, "slab_gap_eV": 3.319, "highest_filled_state_shares": {"O": 0.94, "Si": 0.0, "Hf": 0.05, "Y": 0.01, "Ti": 0.0}, "lowest_empty_state_shares": {"O": 0.24, "Si": 0.0, "Hf": 0.03, "Y": 0.01, "Ti": 0.72}, "threshold_shift_V": -1.456, "largest_force_left_eV_per_angstrom": 0.116, "dopants": {"Ti": {"effective_coordination_number": 3.88, "oxygen_bond_angstrom": 1.851, "share_of_its_oxygens_on_Si": 0.22, "share_of_its_oxygens_on_Hf": 0.44}, "Y": {"effective_coordination_number": 5.12, "oxygen_bond_angstrom": 2.265, "share_of_its_oxygens_on_Si": 0.46, "share_of_its_oxygens_on_Hf": 0.46}}, "Si_O_Si_bridges": 42, "oxygens_on_one_Si": 12, "O_O_bonds": 0}, "structure_from_the_learned_potentials": {"cell_angstrom": [10.5, 10.5, 29.0], "elements": "O O O Si O Si O Si O O O Si Si O Si O Si O O Si O O O Si Si O O O Si Si O Si O Si O Si O Si O Si O O Si O Si O O O O Si O O O O O O O O O O Si O Si O Si O O O O O Si O Hf Hf O Hf O O O O O O Hf O Hf Hf O Hf O Hf O O O O O Hf Hf Hf O O Hf O Hf O O O O Hf Hf O O O Hf O O O Hf O O Hf O O O Hf O O O O O O Hf O Hf O O O Hf O O Hf O O Hf O Y O Y O O O O O Y O Ti O Ti Y O O Y O Y O O", "tags": "111010011010001111101001000000111001010101100100101101010011110010001110222112122122121111221112111212121121212122121122212221212111212212121221111111111111111111111", "positions_angstrom": [[2.447, 5.846, 9.837], [4.048, 2.128, 11.827], [4.397, 0.449, 9.762], [3.048, 6.274, 8.441], [6.059, 6.219, 9.977], [3.704, 4.766, 5.976], [3.866, 1.414, 7.487], [4.443, 0.614, 11.376], [1.05, 9.141, 12.643], [5.513, 8.206, 5.362], [6.988, 4.944, 12.143], [8.765, 9.824, 6.294], [5.03, 0.634, 8.303], [2.208, 0.648, 5.538], [2.325, 9.026, 11.65], [5.92, 0.059, 11.784], [5.676, 7.424, 8.982], [8.226, 9.559, 11.28], [8.469, 1.469, 9.849], [8.962, 6.721, 6.485], [6.692, 4.743, 15.741], [8.94, 5.704, 7.765], [10.147, 10.12, 5.45], [2.195, 6.054, 11.415], [7.987, 1.631, 8.281], [7.657, 6.452, 5.515], [0.04, 3.918, 8.922], [5.44, 9.821, 7.412], [5.764, 9.775, 5.805], [8.961, 4.293, 8.562], [1.023, 3.719, 16.481], [6.636, 9.152, 11.379], [1.026, 1.404, 9.237], [3.611, 1.467, 5.886], [2.461, 5.691, 5.373], [7.827, 5.658, 16.444], [8.666, 0.412, 7.484], [9.665, 1.587, 13.657], [1.766, 6.825, 7.62], [1.02, 10.284, 9.122], [6.324, 6.992, 7.559], [8.01, 4.4, 9.919], [3.727, 3.538, 11.025], [6.371, 1.542, 8.354], [6.106, 6.777, 5.953], [9.743, 0.899, 12.136], [8.414, 3.063, 7.632], [5.112, 5.533, 5.55], [2.032, 9.417, 10.072], [1.471, 6.856, 6.011], [6.169, 8.714, 9.859], [10.112, 9.888, 9.852], [4.819, 0.511, 5.21], [3.123, 4.765, 11.979], [8.879, 8.308, 6.89], [5.217, 3.878, 10.412], [3.632, 4.993, 7.597], [3.628, 3.132, 5.564], [2.897, 7.494, 11.791], [0.444, 3.175, 11.315], [9.153, 0.327, 10.77], [6.711, 7.994, 12.469], [1.202, 9.896, 5.956], [1.726, 8.403, 5.476], [6.517, 4.829, 10.62], [1.096, 9.805, 7.56], [4.09, 7.516, 8.64], [7.354, 10.024, 5.477], [0.73, 1.593, 14.278], [2.643, 3.234, 9.859], [1.024, 2.938, 9.862], [10.402, 6.494, 5.744], [4.136, 9.367, 23.356], [9.393, 9.362, 23.368], [5.283, 0.614, 23.79], [3.267, 9.262, 19.614], [1.656, 4.273, 20.075], [0.357, 2.362, 21.972], [2.928, 9.117, 15.432], [5.608, 5.866, 21.971], [5.279, 4.117, 23.786], [4.255, 7.523, 19.938], [4.132, 5.864, 23.356], [8.139, 2.362, 21.786], [8.278, 9.538, 15.777], [1.474, 0.614, 22.254], [6.381, 2.697, 17.887], [0.564, 7.688, 18.508], [4.473, 6.003, 17.607], [8.045, 5.747, 19.712], [0.36, 9.364, 21.973], [8.134, 5.866, 21.785], [1.674, 0.491, 20.185], [9.904, 6.154, 19.106], [3.784, 3.102, 15.969], [1.469, 7.613, 22.25], [5.095, 4.036, 17.191], [2.794, 2.263, 19.643], [7.277, 7.618, 20.129], [2.843, 0.619, 23.729], [0.362, 0.396, 18.436], [0.036, 7.609, 23.784], [3.259, 5.877, 19.529], [5.278, 7.615, 23.787], [9.015, 0.959, 19.022], [6.782, 0.582, 20.146], [8.097, 0.615, 23.747], [5.9, 7.756, 16.995], [4.133, 2.364, 23.358], [4.463, 8.842, 17.81], [2.882, 5.861, 21.767], [9.964, 10.263, 16.719], [1.47, 4.112, 22.251], [2.888, 9.375, 21.769], [1.835, 9.322, 18.175], [5.614, 9.367, 21.977], [7.595, 2.39, 19.431], [0.52, 7.707, 16.47], [2.839, 4.116, 23.725], [9.391, 2.36, 23.368], [0.354, 5.861, 21.968], [1.851, 5.998, 18.016], [8.094, 7.615, 23.742], [6.724, 4.115, 22.268], [0.036, 4.111, 23.786], [3.972, 3.849, 18.956], [2.886, 2.362, 21.768], [1.057, 2.339, 18.595], [2.84, 7.616, 23.719], [3.865, 0.74, 18.863], [8.011, 9.52, 19.607], [6.835, 4.183, 20.199], [9.388, 5.86, 23.367], [9.405, 5.331, 16.406], [8.093, 4.114, 23.742], [8.143, 9.372, 21.786], [0.411, 4.324, 18.378], [0.04, 0.611, 23.789], [1.78, 7.584, 20.123], [6.728, 0.616, 22.271], [9.963, 9.142, 19.342], [5.613, 2.364, 21.978], [6.723, 7.615, 22.268], [7.148, 6.024, 17.886], [9.718, 7.998, 12.379], [7.696, 7.17, 15.707], [9.418, 4.478, 12.118], [9.061, 6.215, 13.541], [1.282, 6.152, 14.599], [3.433, 10.102, 12.128], [9.103, 3.065, 13.602], [9.051, 3.813, 18.956], [2.85, 7.012, 15.996], [7.621, 8.923, 17.735], [10.194, 6.611, 15.145], [5.007, 7.059, 15.296], [1.948, 2.567, 15.592], [0.987, 9.884, 15.057], [2.041, 1.011, 16.466], [8.74, 0.549, 14.515], [6.565, 6.355, 13.852], [6.208, 9.597, 15.806], [4.178, 0.035, 16.574], [9.643, 8.516, 14.502], [0.591, 6.186, 11.701]]}, "structure_after_r2SCAN": {"cell_angstrom": [10.5, 10.5, 29.0], "elements": "O O O Si O Si O Si O O O Si Si O Si O Si O O Si O O O Si Si O O O Si Si O Si O Si O Si O Si O Si O O Si O Si O O O O Si O O O O O O O O O O Si O Si O Si O O O O O Si O Hf Hf O Hf O O O O O O Hf O Hf Hf O Hf O Hf O O O O O Hf Hf Hf O O Hf O Hf O O O O Hf Hf O O O Hf O O O Hf O O Hf O O O Hf O O O O O O Hf O Hf O O O Hf O O Hf O O Hf O Y O Y O O O O O Y O Ti O Ti Y O O Y O Y O O", "tags": "111010011010001111101001000000111001010101100100101101010011110010001110222112122122121111221112111212121121212122121122212221212111212212121221111111111111111111111", "positions_angstrom": [[2.46, 5.782, 9.811], [4.046, 2.07, 11.806], [4.411, 0.406, 9.758], [3.048, 6.274, 8.441], [6.035, 6.155, 9.969], [3.704, 4.766, 5.976], [3.866, 1.414, 7.487], [4.407, 0.539, 11.375], [0.957, 9.005, 12.521], [5.513, 8.206, 5.362], [6.921, 4.731, 12.09], [8.765, 9.824, 6.294], [5.03, 0.634, 8.303], [2.208, 0.648, 5.538], [2.271, 8.946, 11.593], [5.845, -0.079, 11.837], [5.667, 7.379, 8.989], [8.198, 9.542, 11.216], [8.47, 1.463, 9.841], [8.962, 6.721, 6.485], [6.736, 4.445, 15.531], [8.94, 5.704, 7.765], [10.147, 10.12, 5.45], [2.172, 5.98, 11.385], [7.987, 1.631, 8.281], [7.657, 6.452, 5.515], [0.04, 3.918, 8.922], [5.44, 9.821, 7.412], [5.764, 9.775, 5.805], [8.961, 4.293, 8.562], [1.159, 3.43, 16.304], [6.64, 9.075, 11.371], [0.992, 1.374, 9.21], [3.611, 1.467, 5.886], [2.461, 5.691, 5.373], [7.89, 5.327, 16.247], [8.666, 0.412, 7.484], [9.682, 1.401, 13.618], [1.766, 6.825, 7.62], [1.002, 10.255, 9.112], [6.324, 6.992, 7.559], [7.982, 4.372, 9.877], [3.712, 3.465, 10.979], [6.371, 1.542, 8.354], [6.106, 6.777, 5.953], [9.777, 0.835, 12.057], [8.414, 3.063, 7.632], [5.112, 5.533, 5.55], [2.016, 9.363, 10.018], [1.471, 6.856, 6.011], [6.163, 8.663, 9.852], [10.078, 9.843, 9.779], [4.819, 0.511, 5.21], [3.12, 4.694, 11.935], [8.879, 8.308, 6.89], [5.178, 3.797, 10.307], [3.632, 4.993, 7.597], [3.628, 3.132, 5.564], [2.885, 7.429, 11.734], [0.492, 3.104, 11.306], [9.146, 0.277, 10.721], [6.842, 7.857, 12.383], [1.202, 9.896, 5.956], [1.726, 8.403, 5.476], [6.473, 4.734, 10.566], [1.096, 9.805, 7.56], [4.09, 7.516, 8.64], [7.354, 10.024, 5.477], [0.754, 1.334, 14.178], [2.642, 3.164, 9.806], [1.023, 2.898, 9.838], [10.402, 6.494, 5.744], [4.295, 8.997, 23.15], [9.552, 8.992, 23.162], [5.442, 0.244, 23.584], [3.364, 8.907, 19.395], [1.809, 3.92, 19.871], [0.516, 1.992, 21.765], [2.951, 8.834, 15.182], [5.767, 5.496, 21.765], [5.438, 3.747, 23.579], [4.401, 7.175, 19.693], [4.291, 5.494, 23.149], [8.298, 1.992, 21.579], [8.288, 9.269, 15.647], [1.633, 0.244, 22.047], [6.532, 2.343, 17.653], [0.674, 7.332, 18.341], [4.606, 5.627, 17.409], [8.181, 5.372, 19.514], [0.519, 8.994, 21.766], [8.293, 5.496, 21.578], [1.818, 0.118, 19.971], [10.04, 5.781, 18.922], [3.904, 2.644, 15.792], [1.628, 7.243, 22.043], [5.201, 3.643, 16.985], [2.92, 1.901, 19.441], [7.418, 7.246, 19.926], [3.002, 0.249, 23.522], [0.476, 0.053, 18.252], [0.195, 7.238, 23.577], [3.403, 5.527, 19.318], [5.438, 7.244, 23.58], [9.147, 0.599, 18.867], [6.903, 0.228, 19.943], [8.256, 0.244, 23.54], [5.952, 7.396, 16.886], [4.292, 1.994, 23.152], [4.444, 8.464, 17.55], [3.041, 5.491, 21.56], [10.0, 9.949, 16.562], [1.629, 3.742, 22.044], [3.047, 9.005, 21.562], [1.922, 8.96, 17.951], [5.773, 8.997, 21.77], [7.722, 2.028, 19.222], [0.56, 7.406, 16.3], [2.998, 3.745, 23.518], [9.55, 1.99, 23.161], [0.513, 5.491, 21.761], [1.979, 5.672, 17.808], [8.253, 7.245, 23.535], [6.883, 3.745, 22.061], [0.195, 3.741, 23.579], [4.096, 3.47, 18.74], [3.045, 1.992, 21.561], [1.171, 1.992, 18.418], [2.999, 7.246, 23.512], [3.974, 0.384, 18.626], [8.137, 9.166, 19.434], [6.969, 3.811, 19.992], [9.547, 5.49, 23.16], [9.469, 5.026, 16.16], [8.252, 3.743, 23.535], [8.302, 9.002, 21.579], [0.546, 3.971, 18.211], [0.199, 0.241, 23.582], [1.928, 7.231, 19.917], [6.887, 0.245, 22.064], [10.074, 8.778, 19.149], [5.772, 1.994, 21.771], [6.882, 7.245, 22.062], [7.26, 5.662, 17.71], [9.622, 7.816, 12.266], [7.722, 6.864, 15.568], [9.372, 4.272, 12.102], [9.037, 6.008, 13.396], [1.343, 5.926, 14.387], [3.332, 10.068, 12.088], [9.131, 2.89, 13.618], [9.18, 3.45, 18.742], [2.91, 6.765, 15.841], [7.646, 8.604, 17.575], [10.261, 6.351, 14.975], [5.03, 6.794, 15.141], [2.037, 2.224, 15.443], [0.994, 9.599, 14.906], [2.067, 0.671, 16.322], [8.748, 0.32, 14.396], [6.563, 6.17, 13.747], [6.238, 9.284, 15.649], [4.236, -0.293, 16.352], [9.645, 8.261, 14.375], [0.567, 6.092, 11.601]]}, "run_times": ["melt and quench of 2 cells with the learned potential PET-MAD, 64 runs (165 atoms): 2,120 to 9,281 s each on 4 vCPUs (AMD EPYC, Intel Xeon).", "r²SCAN relaxation, 128 runs (165 atoms): 113 to 1,138 s each on 16 vCPUs (AMD EPYC, Intel Xeon).", "HSE06 single point, 4 runs (165 atoms): 720 to 931 s each on 16 vCPUs (Intel Xeon)."]}